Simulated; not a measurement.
{"formula": "TaO2", "space_group": "P4_2/mnm", "property": "surface energy and work function", "of": {"face": "(1 1 0)", "termination": "O, with Ta2O2 at 1.51 Å beneath it as cut"}, "method": {"name": "r²SCAN on a slab", "program": "dft", "known_error": "In our r²SCAN tests, work functions were 0.2 eV too low on average and up to 0.7 (37 faces of 16 crystals), and five elements' mean surface energies within 21% of measurement; compounds' are untested."}, "notes": ["The surface stress is rough: in our test on one face of a metal, it went from 0.8 to 1.9 N/m with the mesh and the thickness.", "The cut breaks 10.0 Ta–O (2.00 Å) bonds per nm², for the two new faces together.", "The slab is bare and stoichiometric. A learned potential (PET-OMat) chose its cut and starting positions, from which r²SCAN relaxed it. A reconstruction may have been missed, and no other thickness was tried.", "The values leave out spin–orbit coupling.", "The remaining notes are on the crystal's structure and ground state.", "A real form can lie above another if it is made at high pressure or temperature. DFT can also misrank two forms, as r²SCAN puts rutile above anatase, and hcp Co above bcc."], "values": {"surface_energy_J_per_m2": 1.27, "work_function_eV": 3.68, "tensile_surface_stress_averaged_over_directions_N_per_m": -0.2, "outer_atoms_move_out_from_slab_middle_A": {"O": -0.04}}, "structure": {"cell": {"a": 4.963, "c": 2.852}, "sites": [["Ta", "2a", 0, 0, 0], ["O", "4f", 0.2849, 0.2849, 0]], "relaxed_in": "r²SCAN", "starting_structure": "a calculated one from the Materials Project", "slab": {"atoms": 24, "thickness_A": 14.0, "surface_cell": {"a": 2.85, "b": 7.02, "gamma": 90.0}}}, "ground_state": {"method": "r²SCAN", "program": "dft", "energy_above_hull_meV_per_atom": 84, "magnetic_order": "none"}, "notes_on_the_results": {"notes": ["The remaining notes are on the crystal's structure and ground state.", "Another structure of this formula, in space group I4_1/a, lies 44 meV per atom below the crystal."]}, "run_times": {"this_property": ["The learned potential PET-OMat, first guess at the structure, which DFT may not use (6 atoms): 10 s on 4 vCPUs (Intel Xeon).", "The learned potential PET-OMat, screening and relaxations of candidate slabs, 3 runs (at most 112 atoms): from 48 s (1 face) to 3.5 min (11 faces) on 16 vCPUs (Intel Xeon), summing to 5.6 min.", "r²SCAN relaxation in a fixed cell, 4 runs (cell with vacuum): from 98 s (30 atoms, 64 k-points, 5 steps) to 5.0 min (60 atoms, 36 k-points, 6 steps) on 16 vCPUs, summing to 11 min.", "r²SCAN single point, 5 runs: from 12 s (12 atoms, 1,472 k-points) to 2.3 min (60 atoms, 64 k-points, cell with vacuum) on 16 vCPUs, summing to 3.8 min.", "r²SCAN single point, 3 runs (6 atoms): from 7 s (2,783 k-points) to 18 s (2,888 k-points) on 4 vCPUs (AMD EPYC), summing to 37 s.", "Together these used 5.4 vCPU-hours.", "These runs were for 4 cuts of its faces together."]}}